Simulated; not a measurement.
{"formula": "Pt2NiGe", "space_group": "Fmmm", "property": "Raman spectrum", "method": {"name": "harmonic modes at Γ, from force constants by perturbation theory in r²SCAN", "program": "The DFT code, with our own scripts for the modes and their symmetries", "known_error": "In our tests on 8 metals, half of 23 measured Raman lines were met within 2.1%, but three were 13 to 15% off."}, "notes": ["Only a few kinds of bond are examined in naming a mode's motion, so it may also stretch others.", "The lines' areas aren't calculated.", "The k-points can move a metal's low modes far: in our tests a denser mesh raised one by half in one metal, and made a large imaginary one real in another.", "The values leave out spin–orbit coupling."], "caution": "Some of these results are doubtful; see the notes after them.", "structure": {"cell": {"a": 7.366, "b": 7.679, "c": 7.848}, "sites": [["Pt", "8f", 0.25, 0.25, 0.25], ["Pt", "8g", 0.1964, 0, 0], ["Ni", "8h", 0, 0.3025, 0], ["Ge", "8i", 0, 0, 0.2661]], "relaxed_in": "r²SCAN", "starting_structure": "a calculated one from the Materials Project"}, "values": {"lines_allowed_by_symmetry": 12, "strongest_line_cm-1": null, "strongest_line_percent_of_area": null, "strongest_line_efficiency_1e-9_per_cm_per_sr": null, "total_efficiency_1e-9_per_cm_per_sr": null, "lines": [{"frequency_cm-1": 42, "symmetry": "B2g", "kinetic_energy_and_motion": "Pt 99%"}, {"frequency_cm-1": 65, "symmetry": "B3g", "kinetic_energy_and_motion": "Pt 81%, Ni 19%"}, {"frequency_cm-1": 77, "symmetry": "B1g", "kinetic_energy_and_motion": "Pt 100%"}, {"frequency_cm-1": 91, "symmetry": "B3g", "kinetic_energy_and_motion": "Ge 70%, Ni 21%"}, {"frequency_cm-1": 102, "symmetry": "B2g", "kinetic_energy_and_motion": "Ge 66%, Pt 34%"}, {"frequency_cm-1": 103, "symmetry": "Ag", "kinetic_energy_and_motion": "Pt 74%, Ni 26%"}, {"frequency_cm-1": 125, "symmetry": "Ag", "kinetic_energy_and_motion": "Ge 52%, Ni 35%"}, {"frequency_cm-1": 134, "symmetry": "B1g", "kinetic_energy_and_motion": "Pt 68%, Ni 32%"}, {"frequency_cm-1": 200, "symmetry": "B2g", "kinetic_energy_and_motion": "Pt 67%, Ge 33%; stretches Pt–Ge"}, {"frequency_cm-1": 209, "symmetry": "B1g", "kinetic_energy_and_motion": "Ni 68%, Pt 32%"}, {"frequency_cm-1": 224, "symmetry": "B3g", "kinetic_energy_and_motion": "Ni 60%, Ge 29%; stretches Ni–Ge and Pt–Ge"}, {"frequency_cm-1": 246, "symmetry": "Ag", "kinetic_energy_and_motion": "Ge 48%, Ni 39%; stretches Pt–Ge and Ni–Ge"}], "optical_modes_by_where_symmetry_allows_them": {"Raman": "3Ag + 3B1g + 3B2g + 3B3g", "infrared": "3B1u + 3B2u + 3B3u"}}, "ground_state": {"method": "r²SCAN", "program": "dft", "energy_above_hull_meV_per_atom": 16, "magnetic_order": "none"}, "notes_on_the_results": {"notes": ["In r²SCAN the crystal has no gap, so any laser would be in resonance.", "A separate calculation of its harmonic spectrum, by frozen waves, found no imaginary mode at its own wavevectors."]}, "run_times": {"this_property": ["r²SCAN DFPT Γ-point phonons with their ground state (8 atoms, 800 k-points): 15 min on 16 vCPUs (AMD EPYC)."]}}